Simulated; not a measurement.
{"formula": "Sc6As2P3Te", "space_group": "C2/m", "property": "orbital make-up of the electronic states", "method": {"name": "r²SCAN, with Löwdin's projections of the states", "program": "our DFT code", "known_error": "In our tests on 61 crystals, our DFT code and VASP agreed within 0.05 eV on a centre and 1 point on a share nine times in ten, but another choice of orbitals often changes a share by 10 to 60% of itself, and typically moves a centre by 0.1 eV, or by 0.3 for an early metal's d and 0.7 for a metal's p."}, "notes": ["Our DFT code projects the states on free atoms' orbitals, made orthogonal by Löwdin's method, and our own script averages over energy, so counts and shares are approximate.", "A shell's centre is the mean energy of the middle 80% of its filled states, over all its element's atoms, and its marks are the means around their 10% and 90% points. Its count includes its share of the bonds, so a formally empty shell has one too.", "Energies are from the Fermi level, and states are counted down to −17 eV. A shell may have gaps between its marks, so its centre is a mean and needn't be a level. Weight in a distant band can pull a mark far out, and the centre too.", "Densities of states are of both spins, and are converged to about 5%, except beside narrow peaks and in dips. Those at the Fermi level are averaged over about 0.1 eV, so beside a steep edge they take in its tail.", "The rest of the states lies in shells that aren't named, such as most elements' outer s, or in no orbital, as between the atoms. Most metals' empty p shells aren't projected on, so their neighbours' counts and shares take in part of that weight.", "The d shell of Sc is wide enough to take in part of the neighbours' states, so its weight in the filled states and at the Fermi level can be too high.", "These states are calculated without spin–orbit coupling, which would split Te 5p."], "structure": {"cell": {"a": 16.842, "b": 3.851, "c": 7.758, "beta": 103.56}, "sites": [["Sc", "4i", 0.1665, 0, 0.0872], ["Sc", "4i", 0.1765, 0, 0.5845], ["Sc", "4i", 0.4988, 0, 0.7754], ["As", "4i", 0.3333, 0, 0.167], ["P", "2a", 0, 0, 0], ["P", "4i", 0.3354, 0, 0.6674], ["Te", "2c", 0, 0, 0.5]], "relaxed_in": "r²SCAN", "starting_structure": "a calculated one from the Alexandria database"}, "values": {"filled_shells": {"Sc 3d": {"electrons_per_atom": 1.8, "centre_eV": null, "lower_mark_eV": null, "upper_mark_eV": -1.1}, "As 4s": {"electrons_per_atom": 1.6, "centre_eV": -10.95, "lower_mark_eV": -11.6, "upper_mark_eV": -9.9}, "As 4p": {"electrons_per_atom": 4.1, "centre_eV": -2.83, "lower_mark_eV": -4.6, "upper_mark_eV": -1.6}, "P 3p": {"electrons_per_atom": 4.1, "centre_eV": -3.17, "lower_mark_eV": -4.7, "upper_mark_eV": -2.0}, "Te 5s": {"electrons_per_atom": 1.7, "centre_eV": -12.42, "lower_mark_eV": -12.9, "upper_mark_eV": -10.8}, "Te 5p": {"electrons_per_atom": 4.6, "centre_eV": -4.0, "lower_mark_eV": -5.3, "upper_mark_eV": -2.1}}, "states_at_the_fermi_level_per_eV_per_atom": 0.19, "mean_states_per_eV_per_atom_in_ranges_from_the_fermi_level": {"−1.5 to 0 eV": 0.15, "−0.3 to 0 eV": 0.17, "0 to 0.3 eV": 0.27, "0 to 1.5 eV": 0.51}, "shares_at_the_fermi_level_percent": {"Sc 3d": 81, "P 3p": 5, "As 4p": 5, "Te 5p": 2, "the rest": 6}, "states_at_the_fermi_level_per_eV_per_atom_of_its_element": {"Sc 3d": 0.31, "As 4s": 0.001, "As 4p": 0.053, "P 3p": 0.042, "Te 5s": 0.001, "Te 5p": 0.057}}, "ground_state": {"method": "r²SCAN", "program": "our DFT code", "energy_above_hull_meV_per_atom": 25, "magnetic_order": "none"}, "notes_on_the_results": {"notes": ["Part of Sc 3d lies far down, among the s bands, which pull its lower mark down to −7.8 eV, and can pull its centre too, which comes out at −2.97 eV, so neither is given as a value.", "Within 1.5 eV of the Fermi level the density of states, per eV and atom and averaged over about 0.1 eV, is highest (1.01) at the upper end of that range. Within 1.5 eV of the Fermi level it is lowest (0.096) at −0.85 eV."]}, "run_times": {"this_property": ["Our DFT code, r²SCAN single point with density of states (12 atoms, 500 k-points, 2,916-point k-mesh for the density of states): 90 s on 16 vCPUs (AMD EPYC)."]}}